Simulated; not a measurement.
{"material": "amorphous Hf₇₂Ta₁₉Nb₉ oxide", "family": "optical oxide films and glasses", "design": {"base": "Hf", "second": "Nb", "second_percent": 9, "third": "Ta", "third_percent": 19, "fourth": null, "fourth_percent": 0}, "nominal_atomic_percent": {"Hf": 22.93, "Nb": 2.87, "O": 68.15, "Ta": 6.05}, "method": "One cell of this glass, which learned potentials quenched from the melt and DFT then relaxed. One cell's values scatter about the glass's. Springs kept the hot anions from pairing. So fast a quench leaves more disorder than a real glass has, and the composition may really crystallise or unmix. VASP then calculated the cells in r²SCAN+rVV10 at one k-point, without spin. A cell counts as relaxed if no force is over 0.15 eV/Å. A learned potential proposes how the ions follow a strain or a field, and directions in which it slides are pinned. That can leave one cell's modulus a fifth too high. The moduli are Voigt's averages, an upper bound. Neighbours are counted within 1.32 times the cation's usual distance to its three nearest anions, and their means are over the cations. The mean bond length averages each kind of bond's median. The formation energy is from the elements' crystals and molecules, whose runs had their own cutoff and k-meshes, with no correction. The electrons' responses are plain r²SCAN's. The spectrum is of independent electrons on a finer mesh, with the empty bands raised by HSE06's shift. Tauc's line is fitted where α is 30,000 to 200,000 per cm, and no gap is given where it ends well below the cells' lowest transitions. The index is at 633 nm, from ε∞ in a finite field, with that spectrum's dispersion.", "check_against_measurements": {"summary": "Against measurements on dense films and bulk glasses of oxides and oxynitrides, this method's mean error, and its root-mean-square error in a change, were: density 1% low and 5% (45 cases); Young's modulus 18% low and 21% (29 cases); index 1% high and 3% (34 cases); dielectric constant κ 3% low and 37% (76 cases); Tauc gap 13% low and 23% (31 cases, and 1 with no value). Over amorphous materials of all sorts, they were 1% high and 2% for 50 bond lengths, and 1% high and 13% for 53 coordination numbers. No formation energy or thermal conductivity was compared.", "properties": {"density": {"bar": "met", "least_change_taken_as_resolved": "12%"}, "Young's modulus": {"bar": "missed, with an error in a change of 21% (23% among films), against a bar of 11% and 64% for predicting no change", "least_change_taken_as_resolved": "26%"}, "refractive index": {"bar": "missed, with an error in a change of 4.1% among films, against a bar of 3.5% and 19% for predicting no change", "least_change_taken_as_resolved": "7%"}, "dielectric constant κ": {"bar": "missed, with an error in a change of 37% (45% among films), against a bar of 15% and 90% for predicting no change", "least_change_taken_as_resolved": "57%"}, "Tauc gap": {"bar": "missed, with an error in a change of 23%, against a bar of 9% and 39% for predicting no change", "least_change_taken_as_resolved": "26%"}, "mean bond length": {"bar": "missed, with an error in a change of 2.7% among films, against a bar of 2% and 22% for predicting no change", "least_change_taken_as_resolved": "4%"}, "mean coordination number": {"bar": "missed, with an error in a change of 13% (15% among films), against a bar of 10% and 69% for predicting no change", "least_change_taken_as_resolved": "17%"}}}, "atoms_in_the_cell": {"Hf": 23, "Nb": 2, "O": 66, "Ta": 6}, "density_g_per_cm3": 9.114, "youngs_modulus_gpa": 180.889, "mean_coordination": 6.516, "mean_bond_length_angstrom": 2.078, "formation_energy_ev_per_atom": -3.545, "static_dielectric_constant": 19.556, "refractive_index": 2.15, "tauc_gap_ev": 4.647, "bulk_modulus_gpa": 147.473, "shear_modulus_gpa": 69.811, "electronic_dielectric_constant": 4.468, "hse06_gap_between_levels_at_gamma_ev": 4.737, "failures": [], "structure_from_the_learned_potential": {"cubic_cell_side_angstrom": 10.581, "positions_angstrom": {"Hf": [[7.57, 1.783, 2.509], [2.096, 3.281, 2.19], [2.797, 1.535, 7.932], [9.984, 4.965, 7.479], [3.206, 6.923, 2.873], [2.578, 8.301, 8.133], [1.871, 5.888, 0.032], [4.972, 6.946, 5.547], [8.001, 10.453, 5.203], [6.164, 9.139, 2.629], [5.144, 1.471, 4.942], [8.004, 0.003, 10.371], [5.828, 4.582, 2.542], [7.846, 8.218, 7.587], [10.142, 10.361, 2.115], [5.511, 10.477, 8.231], [4.84, 2.631, 0.245], [7.339, 4.935, 9.601], [10.567, 10.022, 7.321], [0.191, 5.087, 4.46], [0.417, 1.873, 4.862], [8.27, 2.142, 7.525], [4.831, 7.641, 0.074]], "Nb": [[2.897, 0.079, 2.198], [2.941, 4.194, 5.873]], "O": [[1.869, 10.262, 8.069], [2.262, 5.303, 2.011], [6.633, 9.669, 6.634], [6.159, 2.715, 3.544], [2.955, 7.468, 0.895], [7.039, 9.233, 9.151], [4.36, 5.436, 6.838], [0.298, 5.583, 9.124], [6.912, 6.968, 6.275], [9.144, 1.017, 3.745], [6.478, 1.425, 0.78], [8.36, 6.091, 0.479], [10.207, 3.019, 8.143], [1.347, 6.776, 4.149], [5.722, 6.255, 9.386], [9.442, 6.17, 5.816], [9.921, 3.522, 5.504], [1.102, 7.818, 9.665], [5.675, 3.657, 8.963], [6.47, 8.313, 0.899], [9.505, 0.955, 6.348], [9.21, 5.983, 3.252], [1.885, 2.228, 6.233], [4.181, 3.512, 2.132], [0.906, 10.461, 5.396], [9.444, 9.033, 0.444], [3.091, 1.65, 1.133], [8.545, 6.497, 8.616], [1.351, 9.972, 1.353], [1.233, 5.105, 6.383], [4.926, 8.017, 3.831], [1.063, 8.242, 6.655], [7.041, 1.17, 8.788], [4.353, 1.319, 9.278], [9.5, 1.361, 0.828], [2.525, 8.929, 3.534], [3.741, 5.668, 4.478], [1.887, 3.677, 4.246], [0.716, 3.741, 0.537], [6.6, 5.72, 4.126], [4.937, 6.292, 1.85], [3.658, 0.832, 3.788], [1.562, 1.784, 9.543], [6.461, 0.248, 3.822], [4.361, 0.702, 6.751], [8.011, 4.138, 7.768], [4.402, 9.686, 1.632], [3.193, 6.533, 9.059], [7.636, 8.498, 3.998], [7.071, 1.591, 5.991], [9.083, 8.981, 6.13], [9.613, 8.708, 8.526], [10.235, 8.942, 3.551], [0.023, 3.921, 2.806], [8.906, 3.714, 10.353], [6.212, 4.173, 0.645], [3.372, 4.292, 10.28], [3.083, 3.615, 7.819], [9.507, 0.751, 8.959], [7.929, 10.313, 1.871], [0.108, 6.384, 1.011], [4.425, 3.206, 5.446], [3.804, 8.101, 6.582], [1.086, 1.383, 2.944], [8.053, 3.8, 2.295], [4.301, 9.038, 9.158]], "Ta": [[4.292, 4.908, 8.682], [1.089, 8.627, 4.692], [8.073, 6.748, 4.564], [10.466, 2.348, 9.924], [9.848, 7.397, 10.051], [9.505, 4.722, 1.396]]}}, "structure_relaxed_by_dft": {"cubic_cell_side_angstrom": 10.543, "positions_angstrom": {"Hf": [[7.544, 1.781, 2.504], [2.093, 3.245, 2.177], [2.783, 1.541, 7.889], [9.959, 4.953, 7.449], [3.181, 6.896, 2.857], [2.561, 8.285, 8.115], [1.864, 5.86, 0.042], [4.96, 6.919, 5.512], [7.975, 10.406, 5.178], [6.156, 9.106, 2.612], [5.115, 1.442, 4.917], [7.991, 0.005, 10.329], [5.804, 4.565, 2.548], [7.785, 8.194, 7.591], [10.098, 10.298, 2.11], [5.484, 10.462, 8.208], [4.823, 2.63, 0.238], [7.311, 4.915, 9.567], [10.508, 10.0, 7.324], [0.202, 5.071, 4.432], [0.402, 1.875, 4.83], [8.225, 2.165, 7.466], [4.819, 7.639, 0.099]], "Nb": [[2.895, 0.048, 2.141], [2.943, 4.187, 5.841]], "O": [[1.843, 10.244, 8.054], [2.237, 5.265, 2.019], [6.595, 9.632, 6.611], [6.135, 2.716, 3.551], [2.925, 7.453, 0.898], [6.956, 9.2, 9.161], [4.336, 5.441, 6.812], [0.306, 5.545, 9.108], [6.893, 6.951, 6.245], [9.122, 1.007, 3.727], [6.456, 1.422, 0.779], [8.345, 6.072, 0.465], [10.159, 3.005, 8.1], [1.372, 6.748, 4.162], [5.718, 6.254, 9.344], [9.43, 6.152, 5.787], [9.876, 3.524, 5.5], [1.094, 7.788, 9.624], [5.669, 3.642, 8.919], [6.499, 8.178, 0.95], [9.465, 0.958, 6.322], [9.201, 5.963, 3.225], [1.86, 2.23, 6.206], [4.164, 3.473, 2.134], [0.905, 10.435, 5.383], [9.416, 8.994, 0.473], [3.094, 1.62, 1.094], [8.531, 6.474, 8.575], [1.339, 9.924, 1.313], [1.236, 5.087, 6.364], [4.903, 7.981, 3.792], [1.022, 8.219, 6.672], [7.045, 1.172, 8.755], [4.344, 1.324, 9.232], [9.467, 1.351, 0.836], [2.517, 8.912, 3.505], [3.765, 5.613, 4.431], [1.882, 3.665, 4.222], [0.698, 3.74, 0.558], [6.587, 5.734, 4.092], [4.887, 6.245, 1.813], [3.658, 0.822, 3.725], [1.578, 1.825, 9.516], [6.448, 0.262, 3.795], [4.316, 0.677, 6.716], [7.972, 4.151, 7.722], [4.411, 9.605, 1.555], [3.189, 6.522, 9.038], [7.612, 8.504, 4.0], [7.024, 1.578, 5.965], [9.037, 8.939, 6.133], [9.526, 8.712, 8.539], [10.212, 8.89, 3.563], [0.001, 3.836, 2.827], [8.875, 3.697, 10.315], [6.184, 4.17, 0.642], [3.358, 4.269, 10.255], [3.084, 3.607, 7.795], [9.506, 0.739, 8.937], [7.899, 10.271, 1.861], [0.116, 6.367, 1.034], [4.414, 3.174, 5.462], [3.729, 8.065, 6.502], [1.104, 1.355, 2.921], [8.004, 3.801, 2.288], [4.276, 9.01, 9.1]], "Ta": [[4.28, 4.906, 8.66], [1.114, 8.606, 4.713], [8.068, 6.75, 4.551], [10.42, 2.341, 9.879], [9.802, 7.361, 10.022], [9.488, 4.702, 1.41]]}}, "run_times": ["melt and quench on the learned potential PET-MAD-S 1.6 (with VASP's single points, to correct its pressure), 6 runs (97 to 104 atoms): 5,703 to 9,113 s each on 4 vCPUs (AMD EPYC).", "r²SCAN+rVV10 relaxation in VASP, 6 runs (97 to 104 atoms): 600 to 3,010 s each on 16 vCPUs (AMD EPYC, Intel Xeon).", "r²SCAN response to a field in VASP, 4 runs (97 to 104 atoms): 1,003 to 4,750 s each on 16 vCPUs (AMD EPYC, Intel Xeon).", "r²SCAN+rVV10 force constants in VASP, 4 runs (97 to 104 atoms): 541 to 759 s each on 16 vCPUs (AMD EPYC, Intel Xeon).", "r²SCAN+rVV10 elastic constants in VASP, 6 runs (97 to 104 atoms): 1,098 to 2,807 s each on 16 vCPUs (AMD EPYC).", "HSE06 levels in VASP, 4 runs (97 to 104 atoms): 311 to 1,281 s each on 16 vCPUs (AMD EPYC).", "r²SCAN optical spectrum in VASP, 4 runs (97 to 104 atoms): 784 to 1,728 s each on 16 vCPUs (AMD EPYC, Intel Xeon)."]}